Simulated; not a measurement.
{"formula": "AgTi2Se4", "space_group": "P2/m", "property": "band gap", "method": {"name": "HSE06, without phonons or spin–orbit coupling", "program": "dft", "known_error": "In our tests HSE06 left no gap in two magnets that are measured to have one of about 1 eV or more."}, "notes": ["The calculation keeps the crystal's symmetry, so it could miss a gap that needs orbitals or charges to order, or atoms to pair.", "The remaining notes are on the crystal's structure and ground state.", "Without a U, r²SCAN can turn an insulating sulfide or selenide with moments into a metal, as r²SCAN did GaV₄S₈ in our tests, though most such metals had no gap in HSE06 either."], "caution": "The crystal's structure or ground state is in some doubt; see the notes after the results.", "values": {"band_gap_eV": 0.0, "sizes_of_the_largest_moments_within_atomic_spheres_μB": {"Ti": 0.53}}, "structure": {"cell": {"a": 6.283, "b": 3.646, "c": 6.702, "beta": 91.49}, "sites": [["Ag", "1a", 0, 0, 0], ["Ti", "1c", 0, 0, 0.5], ["Ti", "1h", 0.5, 0.5, 0.5], ["Se", "2m", 0.3323, 0, 0.276], ["Se", "2n", 0.1764, 0.5, 0.7266]], "relaxed_in": "r²SCAN", "starting_structure": "a calculated one from the Alexandria database"}, "ground_state": {"method": "r²SCAN", "program": "dft", "energy_above_hull_meV_per_atom": 44, "band_gap_eV": 0.0, "magnetic_order": "antiferromagnetic", "kind_of_order_is_decided_in_this_method": false}, "notes_on_the_results": {"notes": ["The remaining notes are on the crystal's structure and ground state.", "The magnetic order is undecided, since the lowest states are too close to rank with confidence. DFT often gives a metal weak moments that the real one lacks, so this one's may not be real."]}, "run_times": {"this_property": ["HSE06 single point with band energies (14 atoms, 70 k-points, bands at 12 k-points, spin-polarised): 4.2 min on 16 vCPUs (AMD EPYC).", "HSE06 single point with band energies (14 atoms, 70 k-points, bands at 12 k-points, spin-polarised): 2.0 min on 32 vCPUs (AMD EPYC).", "PBEsol+U single point, 6 runs (14 atoms, 8 k-points, spin-polarised): 10 to 18 s each on 4 vCPUs (AMD EPYC), summing to 77 s.", "PBEsol+U search for the lowest filling of the orbitals (14 atoms, 8 k-points, spin-polarised, light settings): 1.8 min on 4 vCPUs (AMD EPYC).", "Together these used 2.4 vCPU-hours."]}}